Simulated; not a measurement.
{"formula": "MnZrSnO6", "space_group": "P4_2nm", "property": "electronic permittivity and Born charges", "method": {"name": "HSE06 perturbation theory, with the ions held, on the structure from r²SCAN+U (U = 1.7 eV on Mn), in its magnetic order", "program": "dft", "known_error": "In our tests of HSE06 on 15 magnetic insulators, beside four in which it gave no value or didn't finish, the electronic permittivity was typically 6% from the measured one, and no crystal's mean error was much over 10%, except in two compounds of Eu, whose values were 20 and 51% too high."}, "notes": ["The indices and the reflectance, at normal incidence, hold well below the gap and above the vibrations, and the polarisability is by Clausius and Mossotti's relation. A single permittivity is a mean over directions, and the single index and the reflectance follow from the mean electronic permittivity. The principal indices are listed lowest first, and the birefringence is their spread.", "Tensors have x along a and y in the plane of a and b, and a Born tensor is that of the atom at its site's listed position, with a row for each direction of the field. An element's sites are numbered in the structure's order.", "The structure's stability wasn't tested in HSE06.", "The values leave out spin–orbit coupling.", "The remaining notes are on the crystal's structure and ground state.", "In our tests on oxides, the gap in r²SCAN with a U missed measured ones by 0.5 eV on average, and was about as often too wide as too narrow.", "r²SCAN+U can choose the wrong magnetic order, or give one to a crystal that really has none."], "values": {"electronic_permittivity": 5.24, "refractive_index": 2.29, "principal_refractive_indices": [2.242, 2.242, 2.381], "birefringence": 0.139, "reflectance_below_the_gap": 0.154, "electronic_polarisability_Å3_per_formula_unit": 14.3, "electronic_permittivity_tensor": [[5.03, 0, 0], [0, 5.03, 0], [0, 0, 5.67]], "born_charges_e": [{"site": "Mn", "mean": 4.68, "tensor": [[4.47, -0.92, 0], [-0.92, 4.47, 0], [0, 0, 5.1]]}, {"site": "Zr", "mean": 5.88, "tensor": [[5.58, -0.66, 0], [-0.66, 5.58, 0], [0, 0, 6.47]]}, {"site": "Sn", "mean": 4.75, "tensor": [[4.64, -0.58, 0], [-0.58, 4.64, 0], [0, 0, 4.96]]}, {"site": "O1", "mean": -2.51, "tensor": [[-2.41, -1.17, 0.46], [-1.17, -2.41, 0.46], [0.52, 0.52, -2.7]]}, {"site": "O2", "mean": -2.53, "tensor": [[-2.15, -0.96, -0.2], [-0.96, -2.15, -0.2], [-0.24, -0.24, -3.28]]}, {"site": "O3", "mean": -2.62, "tensor": [[-2.78, -1.61, -0.26], [-1.61, -2.78, -0.26], [-0.27, -0.27, -2.29]]}]}, "structure": {"cell": {"a": 4.69, "c": 9.326}, "sites": [["Mn", "2a", 0, 0, 0], ["Zr", "2a", 0, 0, 0.3327], ["Sn", "2a", 0, 0, 0.6655], ["O", "4c", 0.1855, 0.1855, 0.8429], ["O", "4c", 0.1898, 0.1898, 0.155], ["O", "4c", 0.2102, 0.2102, 0.5006]], "relaxed_in": "r²SCAN+U (U = 1.7 eV on Mn)", "starting_structure": "a calculated one from the Alexandria database"}, "ground_state": {"method": "r²SCAN+U", "program": "dft", "energy_above_hull_meV_per_atom": 84, "magnetic_order": "antiferromagnetic"}, "run_times": {"this_property": ["HSE06 single point (36 atoms, 16 k-points, spin-polarised): 42 s on 16 vCPUs (AMD EPYC).", "HSE06 DFPT permittivity and Born charges with their ground state (36 atoms, 16 k-points, further k-points of its own for the field's response, spin-polarised): 4.9 min on 32 vCPUs (AMD EPYC).", "Together these used 2.8 vCPU-hours."]}}